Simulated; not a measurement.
{"formula": "Mg3Si2O5(OH)4", "space_group": "P31m", "property": "band gap under pressure", "method": {"name": "r²SCAN+rVV10, from cells of slightly less and more volume with the shape and atoms relaxed, at 0 K", "program": "dft", "known_error": "In our tests of r²SCAN on nine mostly stiff crystals without moments, the gap's dE/d ln V was on average 1.0 eV from the measured one and its dE/dP 7 meV per GPa, though a soft crystal's error per GPa can be many times that."}, "notes": ["Its molecules, chains or layers are only weakly bound to one another, so the modulus, and any slope per GPa, is rough.", "The remaining notes are on the crystal's structure and ground state.", "The gap in r²SCAN+rVV10 is typically 20 to 30% too narrow, by our tests."], "values": {"gap_slope_with_pressure_meV_per_GPa": 20.2, "gap_slope_with_log_volume_eV": -1.35, "least_direct_gap_slope_with_log_volume_eV": -1.37, "hydrostatic_bulk_modulus_GPa": 66.9}, "structure": {"cell": {"a": 5.302, "c": 7.216}, "sites": [["Mg", "3c", 0.3316, 0, 0], ["H", "1a", 0, 0, 0.2891], ["H", "3c", 0.6527, 0, 0.7329], ["Si", "2b", "1/3", "2/3", 0.3837], ["O", "1a", 0, 0, 0.1562], ["O", "2b", "1/3", "2/3", 0.1629], ["O", "3c", 0.5076, 0, 0.4675], ["O", "3c", 0.6656, 0, 0.8657]], "relaxed_in": "r²SCAN+rVV10", "starting_structure": "a measured one from the Crystallography Open Database"}, "ground_state": {"method": "r²SCAN+rVV10", "program": "dft", "energy_above_hull_meV_per_atom": 0, "band_gap_eV": 4.98, "magnetic_order": "none"}, "notes_on_the_results": {"notes": ["With 2% less and more volume (steps of 0.02 in ln V), and the shape and atoms relaxed, the pressure changes by +1.50 and −1.18 GPa, which is a bulk modulus of 66.9 GPa. Each 1% of volume changes a by 0.17% and c by 0.66%.", "The r²SCAN+rVV10 gap changes by +28 meV when squeezed and by −26 meV when stretched, so dE/d ln V is −1.35 eV and dE/dP is 20.2 meV per GPa.", "The gap stays direct, so the least direct gap has nearly the same slope."]}, "run_times": {"this_property": ["r²SCAN+rVV10 relaxation in a fixed cell, 7 runs (18 atoms, 245 k-points): from 10 s (1 step) to 27 s (5 steps) on 16 vCPUs (Intel Xeon), summing to 2.1 min.", "r²SCAN+rVV10 single point with band energies, 3 runs (18 atoms, 81 k-points, bands at 25 k-points): 23 to 26 s each on 4 vCPUs (Intel Xeon), summing to 72 s.", "Together these used 38 vCPU-minutes."]}}